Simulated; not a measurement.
{"formula": "LaY2In6", "space_group": "P6/mmm", "property": "orbital make-up of the electronic states", "method": {"name": "r²SCAN, with Löwdin's projections of the states", "program": "our DFT code", "known_error": "In our tests on 61 crystals, our DFT code and VASP agreed within 0.05 eV on a centre and 1 point on a share nine times in ten, but another choice of orbitals often changes a share by 10 to 60% of itself, and typically moves a centre by 0.1 eV, or by 0.3 for an early metal's d and 0.7 for a metal's p."}, "notes": ["Our DFT code projects the states on free atoms' orbitals, made orthogonal by Löwdin's method, and our own script averages over energy, so counts and shares are approximate.", "A shell's centre is the mean energy of the middle 80% of its filled states, over all its element's atoms, and its marks are the means around their 10% and 90% points. Its count includes its share of the bonds, so a formally empty shell has one too.", "Energies are from the Fermi level, and states are counted down to −12 eV, or −17 for La 5d, Y 4d, In 5s and In 5p. A shell may have gaps between its marks, so its centre is a mean and needn't be a level. Weight in a distant band can pull a mark far out, and the centre too.", "Densities of states are of both spins, and are converged to about 5%, except beside narrow peaks and in dips. Those at the Fermi level are averaged over about 0.1 eV, so beside a steep edge they take in its tail.", "The rest of the states lies in shells that aren't named, such as most elements' outer s, or in no orbital, as between the atoms. Most metals' empty p shells aren't projected on, so their neighbours' counts and shares take in part of that weight.", "The d shells of La and Y are wide enough to take in part of the neighbours' states, so their weight in the filled states and at the Fermi level can be too high.", "The f shell of La is empty in the free atom, so its count is mixed in from other states, and its weight in the filled states and at the Fermi level depends much on the projection.", "These states are calculated without spin–orbit coupling, which would split In 5p."], "values": {"filled_shells": {"La 5d": {"electrons_per_atom": 2.4, "centre_eV": -1.96, "lower_mark_eV": -6.1, "upper_mark_eV": -0.2}, "La 4f": {"electrons_per_atom": 0.1, "centre_eV": -1.37, "lower_mark_eV": -4.1, "upper_mark_eV": -0.1}, "Y 4d": {"electrons_per_atom": 2.1, "centre_eV": -1.92, "lower_mark_eV": -6.0, "upper_mark_eV": -0.3}, "In 5s": {"electrons_per_atom": 1.0, "centre_eV": -6.18, "lower_mark_eV": -8.3, "upper_mark_eV": -2.7}, "In 5p": {"electrons_per_atom": 2.1, "centre_eV": -2.83, "lower_mark_eV": -6.7, "upper_mark_eV": -0.7}}, "states_at_the_fermi_level_per_eV_per_atom": 0.51, "mean_states_per_eV_per_atom_in_ranges_from_the_fermi_level": {"−1.5 to 0 eV": 0.52, "−0.3 to 0 eV": 0.52, "0 to 0.3 eV": 0.38, "0 to 1.5 eV": 0.55}, "shares_at_the_fermi_level_percent": {"Y 4d": 34, "In 5p": 33, "La 5d": 17, "In 5s": 10, "La 4f": 3, "the rest": 4}, "states_at_the_fermi_level_per_eV_per_atom_of_its_element": {"La 5d": 0.79, "La 4f": 0.12, "Y 4d": 0.78, "In 5s": 0.073, "In 5p": 0.25}}, "structure": {"cell": {"a": 8.622, "c": 3.66}, "sites": [["La", "1a", 0, 0, 0], ["Y", "2c", "1/3", "2/3", 0], ["In", "6k", 0.3363, 0, 0.5]], "relaxed_in": "r²SCAN", "starting_structure": "a calculated one from the Alexandria database"}, "ground_state": {"method": "r²SCAN", "program": "our DFT code", "energy_above_hull_meV_per_atom": 50, "magnetic_order": "none"}, "notes_on_the_results": {"notes": ["Within 1.5 eV of the Fermi level the density of states, per eV and atom and averaged over about 0.1 eV, is highest (1.07) at the upper end of that range. Within 1.5 eV of the Fermi level it is lowest (0.29) at +0.40 eV."]}, "run_times": {"this_property": ["Our DFT code, r²SCAN single point with density of states (9 atoms, 250 k-points, 1,458-point k-mesh for the density of states): 17 s on 16 vCPUs (Intel Xeon)."]}}